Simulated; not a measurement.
{"formula": "MnCrSb2O8", "space_group": "Cmmm", "property": "infrared spectrum", "method": {"name": "r²SCAN+U (U = 1.7 eV on Mn and 1 eV on Cr), from the harmonic vibrations at Γ and the Born charges, with those charges from Berry phases, and with the electronic permittivity in HSE06", "program": "dft", "known_error": "In our tests of r²SCAN on 200 measured infrared and Raman lines of 41 crystals, half of the frequencies were within 1.6% and nine in ten within 7%, soft ones worst, but no intensity was compared with a measurement; none of those tests was on a magnet."}, "notes": ["In our tests HSE06's electronic permittivity was 5% below the measured one in MnO, and 7 to 25% below PBEsol+U's in four oxides.", "By symmetry, the optical modes are 5Ag + 3B1g + 3B2g + 4B3g, seen in Raman spectra alone; 6B1u + 5B2u + 6B3u, seen in infrared spectra alone; and Au, seen in neither.", "Only a few kinds of bond are examined in naming a mode's motion, so it may also stretch others.", "The magnetic order has less symmetry than the atoms, and the modes are averaged over its domains, so any splitting that it causes is left out.", "The lines are at their harmonic, transverse frequencies. Stability away from Γ wasn't calculated. Intensities are areas, averaged over directions and for a mole of the formula as it's written. A relative one has the largest as 100, and is null where symmetry forbids the line. Brackets give the direction of the field that is absorbed. Only the main shares of the kinetic energy are given.", "The values leave out spin–orbit coupling.", "The remaining notes are on the crystal's structure and ground state.", "In our tests on oxides, the gap in r²SCAN with a U missed measured ones by 0.5 eV on average, and was about as often too wide as too narrow.", "r²SCAN+U can choose the wrong magnetic order, or give one to a crystal that really has none."], "values": {"infrared_active_lines": 17, "strongest_line_cm-1": 503, "its_intensity_km_per_mol": 3830, "total_intensity_km_per_mol": 9604, "highest_polar_longitudinal_frequency_cm-1": 810, "lines": [{"frequency_cm-1": 124, "symmetry": "B1g", "relative_intensity": null, "raman_active": true, "kinetic_energy": "O 100%"}, {"frequency_cm-1": 143, "symmetry": "B3g", "relative_intensity": null, "raman_active": true, "kinetic_energy": "Sb 95%"}, {"frequency_cm-1": 188, "symmetry": "B1u (∥ c)", "relative_intensity": 0, "raman_active": false, "kinetic_energy": "Sb 35%, Mn 29%, Cr 22%"}, {"frequency_cm-1": 200, "symmetry": "B2g", "relative_intensity": null, "raman_active": true, "kinetic_energy": "Sb 92%"}, {"frequency_cm-1": 231, "symmetry": "B2u (∥ b)", "relative_intensity": 0, "raman_active": false, "kinetic_energy": "Cr 58%, Mn 40%"}, {"frequency_cm-1": 247, "symmetry": "B3u (∥ a)", "relative_intensity": 2, "raman_active": false, "kinetic_energy": "Mn 45%, O 35%, Cr 20%"}, {"frequency_cm-1": 268, "symmetry": "B3g", "relative_intensity": null, "raman_active": true, "kinetic_energy": "O 100%"}, {"frequency_cm-1": 279, "symmetry": "B2u (∥ b)", "relative_intensity": 0, "raman_active": false, "kinetic_energy": "O 34%, Sb 33%, Mn 25%"}, {"frequency_cm-1": 290, "symmetry": "B3u (∥ a)", "relative_intensity": 0, "raman_active": false, "kinetic_energy": "O 74%"}, {"frequency_cm-1": 297, "symmetry": "B2u (∥ b)", "relative_intensity": 27, "raman_active": false, "kinetic_energy": "O 54%, Cr 23%, Mn 23%"}, {"frequency_cm-1": 299, "symmetry": "Au", "relative_intensity": null, "raman_active": false, "kinetic_energy": "O 100%"}, {"frequency_cm-1": 304, "symmetry": "B1g", "relative_intensity": null, "raman_active": true, "kinetic_energy": "O 100%"}, {"frequency_cm-1": 307, "symmetry": "B3u (∥ a)", "relative_intensity": 23, "raman_active": false, "kinetic_energy": "O 74%, Cr 21%"}, {"frequency_cm-1": 351, "symmetry": "Ag", "relative_intensity": null, "raman_active": true, "kinetic_energy": "Sb 92%"}, {"frequency_cm-1": 369, "symmetry": "B3u (∥ a)", "relative_intensity": 5, "raman_active": false, "kinetic_energy": "Sb 42%, Cr 28%, Mn 23%"}, {"frequency_cm-1": 374, "symmetry": "B1u (∥ c)", "relative_intensity": 2, "raman_active": false, "kinetic_energy": "Mn 48%, Cr 43%"}, {"frequency_cm-1": 387, "symmetry": "B2g", "relative_intensity": null, "raman_active": true, "kinetic_energy": "O 97%", "motion": "stretches Mn–O"}, {"frequency_cm-1": 389, "symmetry": "B1g", "relative_intensity": null, "raman_active": true, "kinetic_energy": "O 100%"}, {"frequency_cm-1": 503, "symmetry": "B1u (∥ c)", "relative_intensity": 100, "raman_active": false, "kinetic_energy": "O 68%, Cr 18%", "motion": "stretches Sb–O and Mn–O"}, {"frequency_cm-1": 510, "symmetry": "B3g", "relative_intensity": null, "raman_active": true, "kinetic_energy": "O 100%", "motion": "stretches Sb–O"}, {"frequency_cm-1": 515, "symmetry": "B2u (∥ b)", "relative_intensity": 11, "raman_active": false, "kinetic_energy": "O 95%", "motion": "stretches Sb–O"}, {"frequency_cm-1": 516, "symmetry": "B3u (∥ a)", "relative_intensity": 0, "raman_active": false, "kinetic_energy": "O 96%", "motion": "stretches Mn–O"}, {"frequency_cm-1": 583, "symmetry": "B1u (∥ c)", "relative_intensity": 0, "raman_active": false, "kinetic_energy": "O 92%", "motion": "stretches Sb–O"}, {"frequency_cm-1": 593, "symmetry": "B3g", "relative_intensity": null, "raman_active": true, "kinetic_energy": "O 95%", "motion": "stretches Sb–O"}, {"frequency_cm-1": 593, "symmetry": "Ag", "relative_intensity": null, "raman_active": true, "kinetic_energy": "O 96%", "motion": "stretches Mn–O"}, {"frequency_cm-1": 602, "symmetry": "B2u (∥ b)", "relative_intensity": 28, "raman_active": false, "kinetic_energy": "O 88%", "motion": "stretches Sb–O and Mn–O"}, {"frequency_cm-1": 609, "symmetry": "B1u (∥ c)", "relative_intensity": 0, "raman_active": false, "kinetic_energy": "O 95%", "motion": "stretches Sb–O"}, {"frequency_cm-1": 618, "symmetry": "B2g", "relative_intensity": null, "raman_active": true, "kinetic_energy": "O 94%", "motion": "stretches Sb–O"}, {"frequency_cm-1": 651, "symmetry": "Ag", "relative_intensity": null, "raman_active": true, "kinetic_energy": "O 100%", "motion": "stretches Sb–O"}, {"frequency_cm-1": 670, "symmetry": "B3u (∥ a)", "relative_intensity": 51, "raman_active": false, "kinetic_energy": "O 88%", "motion": "stretches Sb–O"}, {"frequency_cm-1": 694, "symmetry": "Ag", "relative_intensity": null, "raman_active": true, "kinetic_energy": "O 96%", "motion": "stretches Sb–O and Mn–O"}, {"frequency_cm-1": 716, "symmetry": "B1u (∥ c)", "relative_intensity": 0, "raman_active": false, "kinetic_energy": "O 96%", "motion": "stretches Sb–O"}, {"frequency_cm-1": 761, "symmetry": "Ag", "relative_intensity": null, "raman_active": true, "kinetic_energy": "O 100%", "motion": "stretches Sb–O"}]}, "structure": {"cell": {"a": 6.42, "b": 6.768, "c": 6.093}, "sites": [["Mn", "2a", 0, 0, 0], ["Cr", "2d", 0, 0, 0.5], ["Sb", "4l", 0, 0.5, 0.2485], ["O", "4i", 0, 0.3117, 0], ["O", "4j", 0, 0.3068, 0.5], ["O", "8o", 0.1932, 0, 0.2486]], "relaxed_in": "r²SCAN+U (U = 1.7 eV on Mn and 1 eV on Cr)", "starting_structure": "a calculated one from the Alexandria database"}, "ground_state": {"method": "r²SCAN+U", "program": "dft", "energy_above_hull_meV_per_atom": 18, "magnetic_order": "antiferromagnetic"}, "notes_on_the_results": {"notes": ["The Born charges, as means over directions and each element's atoms, are 3.41 for Mn, 3.40 for Cr, 4.99 for Sb and −2.10 for O. A line's dipole needn't follow from the mean Born charges, since their principal values run from 2.79 to 4.30 for Mn, from 2.38 to 4.16 for Cr, from 3.86 to 5.73 for Sb and from −2.81 to −1.10 for O."]}, "run_times": {"this_property": ["r²SCAN+U finite-difference Γ-point phonons with their ground state (24 atoms, 105 k-points, spin-polarised): 11 min on 16 vCPUs (Intel Xeon).", "r²SCAN+U single point with Berry-phase polarisation, 22 runs (24 atoms, 192 k-points, spin-polarised): 30 s to 2.7 min each on 16 vCPUs, summing to 35 min.", "HSE06 single point (24 atoms, 30 k-points, spin-polarised): 4.8 min on 16 vCPUs (Intel Xeon).", "HSE06 DFPT permittivity and Born charges with their ground state (24 atoms, 30 k-points, further k-points of its own for the field's response, spin-polarised): 10 min on 32 vCPUs (Intel Xeon).", "Together these used 19 vCPU-hours."]}}